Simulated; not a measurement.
{"formula": "C24H20N2O10Pb2", "space_group": "P-1", "property": "band gap", "method": {"name": "HSE06, without phonons or spin–orbit coupling, but for the values that name the coupling", "program": "dft"}, "notes": ["The change that spin–orbit coupling makes to the gap is from HSE06 made self-consistent with it.", "Coordinates of k are in the reciprocal axes of the conventional cell."], "values": {"band_gap_eV": 4.58, "gap_type": "indirect", "valence_top_at": "zone-boundary point k = (0.5, 0, 0.5)", "conduction_bottom_at": "zone-boundary point k = (0.5, 0.5, 0.5)", "least_direct_gap_eV": 4.64, "least_direct_gap_at": "zone-boundary point k = (0.5, 0.5, 0.5)", "band_gap_with_spin_orbit_eV": 4.44, "least_direct_gap_with_spin_orbit_eV": 4.5}, "structure": {"cell": {"a": 7.159, "b": 8.934, "c": 9.684, "alpha": 77.67, "beta": 71.75, "gamma": 85.48}, "sites": [["N", "2i", 0.2191, 0.4541, 0.055], ["H", "2i", 0.0694, 0.1078, 0.0777], ["H", "2i", 0.1942, 0.5114, 0.4304], ["H", "2i", 0.248, 0.8182, 0.0797], ["H", "2i", 0.2654, 0.2161, 0.9425], ["H", "2i", 0.317, 0.7439, 0.9145], ["H", "2i", 0.2919, 0.1206, 0.1152], ["H", "2i", 0.28, 0.8303, 0.3252], ["H", "2i", 0.4453, 0.6833, 0.0441], ["H", "2i", 0.4825, 0.5291, 0.7529], ["H", "2i", 0.5064, 0.8538, 0.2976], ["Pb", "2i", 0.2528, 0.1152, 0.4638], ["C", "2i", 0.0102, 0.4065, 0.7788], ["C", "2i", 0.0603, 0.6731, 0.7614], ["C", "2i", 0.0697, 0.2694, 0.7071], ["C", "2i", 0.1146, 0.327, 0.1209], ["C", "2i", 0.129, 0.5357, 0.7159], ["C", "2i", 0.1553, 0.8209, 0.6735], ["C", "2i", 0.1645, 0.5836, 0.107], ["C", "2i", 0.189, 0.185, 0.0607], ["C", "2i", 0.2994, 0.7161, 0.0334], ["C", "2i", 0.3198, 0.523, 0.6021], ["C", "2i", 0.3284, 0.5047, 0.4608], ["C", "2i", 0.4918, 0.518, 0.6414], ["O", "2i", 0.0338, 0.7566, 0.3701], ["O", "2i", 0.0416, 0.9165, 0.6175], ["O", "2i", 0.225, 0.1949, 0.7116], ["O", "2i", 0.3299, 0.8518, 0.6511], ["O", "2i", 0.3801, 0.9063, 0.3074]], "relaxed_in": "r²SCAN+rVV10", "starting_structure": "a measured one from the Crystallography Open Database"}, "ground_state": {"method": "r²SCAN+rVV10", "program": "dft", "energy_above_hull_meV_per_atom": 161, "band_gap_eV": 3.7, "band_gap_with_spin_orbit_eV": 3.59, "magnetic_order": "none"}, "notes_on_the_results": {"notes": ["The remaining notes are on the crystal's structure and ground state.", "Its volume ends 5% smaller than in the measured structure from which it began. The calculation leaves out thermal and zero-point expansion."], "on_the_method": {"known_error": "In our tests on crystals other than halides to which it gave 4 to 6 eV, HSE06 missed 14 measured band gaps by 0.4 eV on average, nearly always too narrow, and 28 edges of absorption by as much, either way."}}, "run_times": {"this_property": ["HSE06 single point with band energies, 2 runs (58 atoms): 33 s (8 k-points, bands at 2 k-points) and 41 s (12 k-points, bands at 6 k-points) on 16 vCPUs (AMD EPYC).", "HSE06+SOC single point with band energies (58 atoms, 8 k-points, bands at 2 k-points): 4.0 min on 32 vCPUs (AMD EPYC).", "Together these used 2.5 vCPU-hours."]}}